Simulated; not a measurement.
{"formula": "WO3", "space_group": "Pbcn", "property": "point defect", "of": {"defect": "S on O's site", "site": ["O", "8d", 0.2181, 0.4948, 0.0122]}, "method": {"name": "r²SCAN supercell at one k-point, searched from several starting structures in PBEsol, relaxed in VASP, given its energies by single points in our DFT code, corrected for its size, and set against HSE06's band edges", "program": "VASP 6.6.1 for the supercells' structures, with our DFT code for their energies, our DFT code for the band edges and the permittivity, and pydefect 0.10.1 for the correction", "known_error": "This sort of defect wasn't checked systematically, but donors' levels deeper than 0.1 eV were 0.4 eV from measured ones on average, and anion vacancies' 0.6 eV; formation energies were 0.5 eV off for Schottky and Frenkel pairs, nearly all in halides, and a like calculation of neutral oxygen vacancies was 0.8 eV off. All those tests but the oxygen vacancies' had VASP's energies for the supercells, and not our DFT code's. The cells weren't relaxed again in our DFT code, which would usually change the energies only slightly. A capture's relaxation and emission peak are more sensitive to that."}, "notes": ["The remaining notes are on the crystal's structure and ground state.", "A measured crystal that otherwise matches it is reported with a distortion to a lower symmetry, which the calculated one lacks.", "The gap in r²SCAN is typically 20 to 30% too narrow, by our tests."], "caution": "Some of these results are doubtful; see the notes after them.", "values": {"host_band_gap_eV": 2.88, "stable_charges": [4, 0], "further_charges_may_be_stable": true, "transition_levels": [{"charges": "+4/0", "above_valence_band_eV": 2.46, "below_conduction_band_eV": 0.41}], "formation_energy_with_fermi_level_at_valence_band_top_eV": {"+4": null, "+2": -3.2, "+1": -0.53, "0": 1.67}, "formation_energy_with_fermi_level_in_mid_gap_eV": null, "growth_for_these_energies": {"favours_the_defect": "most", "chemical_potentials_from_elements_at_0_K_eV": {"S": 0.0, "O": -2.18}, "in_equilibrium_with": ["elemental S", "solid WS₂ from the Materials Project"]}, "capture_of_a_carrier": {"charge_before": 0, "captures": "hole", "zero_phonon_line_eV": 2.2, "relaxation_energy_eV": 1.0, "mean_phonon_energy_meV": 58, "huang_rhys_factor": 17.1, "classical_barrier_to_nonradiative_capture_eV": 0.36, "emission_peak_if_radiative_eV": 1.2, "emission_width_at_300_K_eV": 0.63}}, "structure": {"cell": {"a": 7.338, "b": 7.769, "c": 7.58}, "sites": [["W", "8d", 0.2482, 0.2181, 0.0279], ["O", "8d", 0.0004, 0.2206, 0.9655], ["O", "8d", 0.2144, 0.2424, 0.2594], ["O", "8d", 0.2181, 0.4948, 0.0122]], "relaxed_in": "r²SCAN", "starting_structure": "a calculated one from the Materials Project"}, "ground_state": {"method": "r²SCAN", "program": "our DFT code", "energy_above_hull_meV_per_atom": 0, "magnetic_order": "none"}, "notes_on_the_results": {"notes": ["Charges from +4 to −2 were calculated, in a supercell of 64 atoms whose images lie 10.5 Å apart. There, at one mean-value k-point, away from Γ, VASP relaxed 23 defect structures with PBEsol, and then, with r²SCAN, the best at each charge that the defect held. A relaxation stops, often at its first step in the second functional, once it is predicted to gain under 4 meV more in the first or 8 meV in the second, and that gain is counted. One that runs out of steps may have up to 50 meV left. The size correction (after Kumagai and Oba) uses a static permittivity of 11 to over 200 by axis. Of three sites it is on the one that is lowest at a charge of 0, by 0.11 and 0.26 eV in PBEsol. Its other charges were started only there, and on another site its levels may differ.", "Aligned by the mean electrostatic potential, HSE06's valence-band top lies 0.68 eV below r²SCAN's, and its conduction-band bottom 0.30 eV above r²SCAN's, whose gap is 1.90 eV with the supercell's settings. These values leave out spin–orbit coupling, which narrows the ground state's gap by 0.07 eV. Unless it is said below, a deep level stays put while those edges move, so its depth changes by that edge's shift.", "The formation energies and levels are from single points in our DFT code with r²SCAN, at the same k-point, on the structures that VASP relaxed: the perfect cell's and the defect's at charges of +4, +3, +2, +1 and 0, and also as the trapped hole distorts it. The elements' energies are our DFT code's too, as the chemical potentials are. The structures, the spins, the orbitals that decide which states count and the relaxation that follows a capture are VASP's. So are r²SCAN's own gap and band edges above, and the energy by which the perfect crystal traps a carrier, which therefore compares only roughly with the energies here.", "The level (+4/0) takes more than one electron at once (negative U), and there the charge +3 lies 0.35 eV higher by a hydrogen-like estimate, +2 lies 0.06 eV higher and +1 lies 0.27 eV higher.", "At a charge of 0, it has 2 W at 2.19 to 2.47 Å, where O had 2 W at 1.76 to 2.16 Å, and lies 0.7 Å off the site. At a charge of +4, it has 2 O at 1.62 Å, where O had 1 W at 1.76 Å (of which 1 W is now 2.62 Å away), and lies 1.6 Å off the site, and one O atom has moved 0.9 Å towards the defect's site.", "At a charge of +2 it or the atoms near it can rearrange, but the best such structure that was found misses being stable by 0.06 eV where it comes nearest: it has 1 O at 1.66 Å, where O had 1 W at 1.76 Å (of which 1 W is now 2.62 Å away), and lies 1.1 Å off the site, and one O atom has moved 0.8 Å towards the defect's site.", "At a charge of 0 the defect can capture a hole from the valence-band top, which frees 2.20 eV. The atoms then move, by 4.5 amu^½ Å in mass-weighted distance, and give 1.00 eV to phonons, so the emission peaks at 1.20 eV. Of that relaxation, 0.36 eV is the correction for the cell's size, mostly for the ions' polarisation beyond it. The motion and its forces are only those within the cell. By the forces that set off that motion, the phonons' mean energy is 58 meV, and so the Huang–Rhys factor is 17. That makes the band 0.57 eV wide at half its height in the cold, and 0.63 eV at 300 K. The two states' parabolas cross 0.36 eV up, which is the classical barrier to capture without light. Any error in HSE06's gap passes into these energies. This capture is at the level (+1/0), 2.20 eV above the valence-band top and 0.68 eV below the conduction-band bottom. That isn't among the levels above, since the state at a charge of +1 misses being stable by 0.27 eV where it comes nearest. In that state, with one unpaired electron and 66% of the atoms' spin on one S, it has 2 W at 2.43 to 2.50 Å and 6 O at 2.71 to 2.91 Å, where O had 2 W at 1.76 to 2.16 Å and 4 O at 2.69 to 2.80 Å, and lies 0.8 Å off the site. Stiff modes rule the phonons' mean energy, so the Huang–Rhys factor is a lower bound. The hole is taken from its band's edge, though by this method it first traps itself in this crystal, by 0.33 eV, which would lower the zero-phonon line by as much. In our tests in GaN, this method's emission peaks were 0.15 to 0.9 eV too low.", "At a charge of +4 at least one starting structure didn't settle, or rearranged the whole cell, and is left out.", "O₂ is taken as no richer than at 1000 K and 1 bar, and all else is at 0 K. With the Fermi level near enough to the valence-band top its energy is below zero, so it would form until it had pushed the Fermi level back.", "No charge more positive than +4 was calculated, though it may reach one, so a level may be missing, and the formation energy too high. An electron that might trap itself beside it wasn't sought. Only the nearest neighbours are listed, so longer bonds may be left out. In such a compound of W, HSE06's gap may be too wide as well as too narrow, and the levels' depths err with it. The edges' error also passes into the formation energies of charged states, and of those with a shallow or localised carrier.", "With two or more holes, this defect may have a lower structure than the search found, since the atoms around it can then bond or move in more ways than were tried. So the values that this is likeliest to change aren't given, and the others are for the structures that were found."]}, "run_times": {"this_property": ["Our DFT code, HSE06 single point (32 atoms, 3×3×3 k-mesh): 70 s on 16 vCPUs (AMD EPYC).", "Our DFT code, r²SCAN single point with band energies (32 atoms, 54 k-points, bands at 4 k-points): 9 s on 16 vCPUs (AMD EPYC).", "Our DFT code, r²SCAN single point with band energies (32 atoms, 54 k-points, bands at 12 k-points): 1.7 min on 4 vCPUs (Intel Xeon).", "Our DFT code, r²SCAN DFPT Γ-point phonons, permittivity and Born charges with their ground state (32 atoms, 36 k-points, further k-points of its own for the field's response): 3.5 min on 16 vCPUs (AMD EPYC).", "Our DFT code, r²SCAN DFPT Γ-point phonons with their ground state (32 atoms, 128 k-points): 3.9 min on 16 vCPUs (AMD EPYC).", "pydefect, finite-size charge corrections, 33 runs: 2 to 6 s each on 4 vCPUs, summing to 1.9 min.", "Our DFT code, r²SCAN single point, 7 runs (64 atoms, 1 k-point): from 25 s to 72 s (both of those: spin-polarised, charged cell) on 4 vCPUs (Intel Xeon), summing to 4.6 min.", "Its runs, timed or not, include those on the perfect crystal, and any on an element, but not those behind its hull of competing phases."]}}